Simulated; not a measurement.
{"formula": "AgCuPtO4", "space_group": "Imma", "property": "plasma frequency and Fermi velocity", "method": {"name": "r²SCAN+U (U = 3 eV on Cu)", "program": "The DFT code and BoltzTraP2 26.3.1", "known_error": "In our tests on 28 metals, its plasma frequencies missed the measured ones by 13% in the median and were mostly too high, most of all in the magnets Fe and FeSn, at 1.7 and 2.6 times the measured."}, "notes": ["BoltzTraP2 interpolated the bands from 570 irreducible k-points. The sums over the Fermi surface are at 300 K, without spin–orbit coupling. The plasma frequency is Drude's, unscreened. All electrons are taken to have one mean free path λ, which isn't calculated. Correlations that make electrons heavier are left out.", "These figures depend on the U, and this method can leave a real Mott insulator metallic.", "These are the figures of the magnetic order that is given, and can change much with that order.", "The remaining notes are on the crystal's structure and ground state.", "r²SCAN+U can choose the wrong magnetic order, or give one to a crystal that really has none."], "caution": "The crystal's structure or ground state is in some doubt; see the notes after the results.", "values": {"plasma_frequency_eV": 1.5, "rms_fermi_velocity_1e5_m_per_s": 1.96, "resistivity_times_mean_free_path_1e-16_ohm_m2": 44.9, "lowest_plasma_frequency_eV": 1.06, "highest_plasma_frequency_eV": 1.82, "resistivity_times_mean_free_path_along_best_axis_1e-16_ohm_m2": 32.1, "resistivity_times_mean_free_path_along_worst_axis_1e-16_ohm_m2": 89.5, "spin_polarisation_of_current_percent": 98}, "structure": {"cell": {"a": 5.61, "b": 6.224, "c": 9.767}, "sites": [["Ag", "4e", 0, 0.25, 0.67], ["Cu", "4c", 0.25, 0.25, 0.25], ["Pt", "4a", 0, 0, 0], ["O", "8h", 0, 0.0453, 0.2027], ["O", "8i", 0.2254, 0.25, 0.9934]], "relaxed_in": "r²SCAN+U (U = 3 eV on Cu)", "starting_structure": "a calculated one from the Alexandria database"}, "ground_state": {"method": "r²SCAN+U", "program": "dft", "energy_above_hull_meV_per_atom": 25, "magnetic_order": "ferrimagnetic"}, "notes_on_the_results": {"notes": ["The plasma frequency is 1.82 eV along b, 1.53 along a and 1.06 along c, with a root mean square of 1.50.", "The resistivity times λ is 32.1 × 10⁻¹⁶ Ω m² along b, 40.9 along a and 89.5 along c, with a harmonic mean of 44.9.", "The mean plasma frequency is 1.50 eV for the spin of the positive moments and 0.13 eV for the spin of the negative moments, which add in squares. In these sums the two spins have 0.26 and 0.01 states per eV and atom, with root-mean-square velocities of 2.00 and 0.83 × 10⁵ m/s. With one relaxation time, the current's spin polarisation is 98%, in favour of the spin of the positive moments.", "The remaining notes are on the crystal's structure and ground state.", "The crystal comes out as a metal with its U, which suits insulators: a U favours moments, and an order of charges or orbitals that would open a gap can be missed."]}, "run_times": {"this_property": ["r²SCAN+U single point with band energies, 5 runs (14 atoms, 576 k-points, spin-polarised): from 32 s (bands at 84 k-points) to 53 s (bands at 570 k-points) on 16 vCPUs (AMD EPYC), summing to 3.5 min.", "BoltzTraP2, band interpolation and Boltzmann transport, 3 runs (14 atoms, 8 bands): from 4 s (206 irreducible k-points) to 7 s (570 irreducible k-points) on 4 vCPUs (AMD EPYC), summing to 16 s.", "Together these used 58 vCPU-minutes."]}}